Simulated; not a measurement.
{"formula": "Au2PdGa", "space_group": "Fmmm", "property": "Mössbauer parameters", "of": {"nucleus": "197Au"}, "method": {"name": "r²SCAN", "program": "dft", "known_error": "Those of linear gold(I) were 11 to 38% too small, and those of square-planar gold(III) up to 1.9 mm/s off, most of all where the measured one is near zero."}, "notes": ["Spin–orbit coupling is left out, which can move the gradients at and beside Au. In our tests it moved some heavy elements' by next to nothing, and Bi's in Bi₂Se₃ by over half."], "structure": {"cell": {"a": 7.817, "b": 7.928, "c": 8.414}, "sites": [["Au", "8f", 0.25, 0.25, 0.25], ["Au", "8g", 0.1874, 0, 0], ["Pd", "8h", 0, 0.3131, 0], ["Ga", "8i", 0, 0, 0.2592]], "relaxed_in": "r²SCAN", "starting_structure": "a calculated one from the Alexandria database"}, "values": {"sites": {"Au1": {"isomer_shift_mm_per_s": null, "quadrupole_splitting_mm_per_s": -1.18, "Vzz_1e21_V_per_m2": -11.1, "asymmetry": 0.19, "Vzz_axis": "along c"}, "Au2": {"isomer_shift_mm_per_s": null, "quadrupole_splitting_mm_per_s": 1.22, "Vzz_1e21_V_per_m2": 11.0, "asymmetry": 0.55, "Vzz_axis": "along c"}}}, "ground_state": {"method": "r²SCAN", "program": "dft", "energy_above_hull_meV_per_atom": 48, "magnetic_order": "none"}, "notes_on_the_results": {"notes": ["The parameters are for atoms at rest. Velocities are for the γ ray of 77.3 keV. The splitting has the sign of eQVzz, for the ground level's tabulated quadrupole moment Q of +547 mb (Stone, IAEA, INDC(NDS)-0833, 2021). A site's number counts its element's sites in the structure's order.", "At Au1 the isomer shift comes out as +1.32 mm/s.", "At Au2 the isomer shift comes out as +0.40 mm/s.", "By Löwdin's projections in the DFT code, Au1's d orbitals hold 9.67 electrons, and dxy + dx²−y² − (dxz + dyz)/2 − dz² is −0.06, with z along the axis of Vzz; Au2's d orbitals hold 9.67 electrons, and dxy + dx²−y² − (dxz + dyz)/2 − dz² is +0.06, with z along the axis of Vzz. These counts move charge from anions to cations, so they compare only between sites with like neighbours, and to about 0.03 electron. A positive imbalance makes Vzz more positive, but uneven p orbitals, which aren't counted, often outweigh it.", "The isomer shift is against a source in Pt, from the density at the nucleus by a straight line that is fitted to the measured shifts of 12 sites. It misses those by nearly a fifth of their range, so the shift isn't given as a value."]}, "run_times": {"this_property": ["r²SCAN single point with electric field gradients (8 atoms, 15×15×15 k-mesh): 3.9 min on 4 vCPUs (Intel Xeon).", "r²SCAN single point with electric field gradients on a coarser k-mesh as a check (8 atoms, 12×12×12 k-mesh): 1.9 min on 4 vCPUs (Intel Xeon).", "r²SCAN single point (8 atoms, 9×9×9 k-mesh): 32 s on 4 vCPUs (AMD EPYC).", "Together these used 25 vCPU-minutes."]}}